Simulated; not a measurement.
{"material": "amorphous B₅₇Mg₃₁Si₁₂ oxide", "nominal_atomic_percent": {"B": 23.7, "Mg": 12.89, "O": 58.42, "Si": 4.99}, "how_its_cells_were_made": "The learned potential PET-MAD-S 1.6 cooled 6 melts of about 101 atoms (starting temperature 2700 to 3700 K) at 74 to 100 K/ps, with its pressure corrected to DFT's, to 45% of their starting temperature, and then to 300 K in a few ps. VASP, in r²SCAN+rVV10 without spin, then relaxed each glass's atoms and volume at 0 K. Springs kept the hot anions from pairing. So fast a quench leaves more disorder than a real glass has, and the composition may really crystallise or unmix.", "caution": "Some of these results are doubtful; see the notes after them.", "cells": 6, "density": {"method": "The volume that VASP's r²SCAN+rVV10 gave after the learned potential's quench.", "known_error": "It was 4% from the measured density (root mean square) in 45 oxide glasses and dense films.", "g_per_cm3": 2.36}, "thermal_conductivity": {"method": "Calculated by the harmonic theory of Allen and Feldman, in r²SCAN+rVV10 without spin, by our plane-wave PAW DFT code. That relaxed each cell's atoms again at its volume, to 0.003 eV/Å, and found its force constants by perturbation theory, at 500 eV and Γ. They were interpolated to 4×4×4 wavevectors, with the long-ranged forces of the Born charges. A mode's diffusivity sums its couplings to the others by the heat flux, and we gave that sum's delta function a Gaussian's standard deviation of 1.6 to 1.7 meV, which is four spacings of the lower half of the modes. The modes have Bose–Einstein statistics, and the structure is frozen at every temperature. Anharmonicity, the long free paths of sound waves, any electrons' heat and a film's interfaces are left out.", "known_error": "It usually reads low, and it failed its check on films. For about 55 bulk oxide glasses at room temperature, it gave a median 0.8 of the measured value, and 0.65 to 1.1 for eight in ten. About a quarter of those were measured as diffusivities, which we multiplied by our own heat capacities. For 19 oxide and nitride films the median was 0.8 too, but that range was 0.5 to 1.6, and it predicted the changes between one laboratory's films no better than assuming none. In–Zn and In–Ga–Zn oxides read 0.45 to 0.75, and no oxide of Hf or Zr could be checked. Other temperatures are nearly unchecked, and the cold values can be much lower still, as Si₃N₄'s was at 100 K.", "numerical_tests": "In tests on three to fourteen oxide cells each, other k-points, a higher cutoff or HSE06 moved the value at 300 K by under 2%. Twice the atoms moved Al₂O₃'s by 2%, and SiO₂'s by −1 ± 8%. VASP's force constants, with our own sum, agreed within 3% in two cells.", "at_300_k_w_per_m_k": 0.8, "its_standard_error_over_the_cells": 0.03, "by_cell_at_300_k_w_per_m_k": {"1": 0.902, "2": 0.845, "3": 0.729, "4": 0.762, "5": 0.793, "6": 0.769}, "thermal_diffusivity_at_300_k_mm2_per_s": 0.387, "by_temperature_w_per_m_k": {"100 K": 0.412, "150 K": 0.566, "200 K": 0.671, "250 K": 0.745, "300 K": 0.8, "400 K": 0.877, "500 K": 0.927, "600 K": 0.962}}, "minimum_thermal_conductivity": {"method": "Cahill and Pohl's formula, for comparison, with the speeds of sound from Voigt's averages of VASP's r²SCAN+rVV10 elastic constants. For those a learned potential proposed how the ions follow a strain.", "known_error": "For about 75 oxides and nitrides, the value at 300 K was a median 1.0 times the measured one, and 0.7 to 1.6 for eight in ten. Such cells' Young's moduli average about a fifth under the measured ones, so the speeds are probably a tenth low.", "longitudinal_and_transverse_speeds_km_per_s": [5.94, 3.22], "at_300_k_w_per_m_k": 1.1, "at_high_temperature_w_per_m_k": 1.3}, "thermodynamics": {"method": "Our harmonic sums over the same r²SCAN+rVV10 modes of our DFT code, at constant volume.", "known_error": "They weren't checked against measurements. They leave out anharmonicity, expansion, the glass transition and the configurational entropy.", "heat_capacity_j_per_g_k": {"100 K": 0.317, "150 K": 0.492, "200 K": 0.642, "250 K": 0.768, "300 K": 0.874, "400 K": 1.04, "500 K": 1.15, "600 K": 1.24}, "vibrational_entropy_at_300_k_j_per_k_and_mole_of_atoms": 13.8, "zero_point_energy_mev_per_atom": 112.0}, "vibrations": {"method": "Our sums over the same harmonic r²SCAN+rVV10 modes and Allen–Feldman diffusivities of our DFT code, with the cells pooled. A participation ratio is 1 where all atoms share a mode's energy equally.", "known_error": "They weren't checked against measurements. In four cells of various glasses, VASP's wavenumbers agreed within about 5 cm⁻¹ (root mean square). So small a cell describes the lowest band poorly, and overstates a localised mode's participation ratio.", "columns": ["per cent of the modes", "their mean diffusivity in mm²/s", "per cent of the conductivity at 300 K", "their mean participation ratio at Γ", "per cent of the infrared intensity at Γ, by the Born charges of every cell"], "by_wavenumber_per_cm": {"0 to 100": [5.5, 0.76, 18.6, 0.39, 0.2], "100 to 200": [12.7, 0.55, 30.1, 0.43, 0.9], "200 to 300": [11.4, 0.421, 19.3, 0.37, 2.2], "300 to 400": [10.4, 0.37, 13.8, 0.36, 4.1], "400 to 500": [9.3, 0.286, 8.3, 0.36, 4.5], "500 to 600": [8.5, 0.195, 4.3, 0.31, 4.7], "600 to 700": [8.5, 0.121, 2.2, 0.24, 5.3], "700 to 800": [6.2, 0.116, 1.2, 0.21, 4.6], "800 to 900": [3.9, 0.127, 0.7, 0.19, 4.6], "900 to 1000": [3.5, 0.099, 0.3, 0.16, 6.0], "1000 to 1100": [4.4, 0.12, 0.4, 0.15, 8.9], "1100 to 1200": [2.8, 0.119, 0.2, 0.12, 9.9], "1200 to 1300": [3.4, 0.166, 0.2, 0.1, 12.2], "1300 to 1400": [3.4, 0.179, 0.2, 0.11, 11.5], "1400 to 1500": [3.8, 0.218, 0.2, 0.11, 12.4], "1500 to 1600": [1.7, 0.218, 0.1, 0.07, 6.6], "1600 to 1700": [0.2, 0.049, 0.0, 0.03, 0.5], "1700 to 1800": [0.1, 0.002, 0.0, 0.03, 0.0], "2000 to 2100": [0.1, 0.017, 0.0, 0.02, 0.5]}}, "dielectric_response": {"method": "Perturbation theory in r²SCAN+rVV10 by our DFT code, on a shifted 2×2×2 mesh, with the ions' part from the harmonic modes at Γ. One soft mode can dominate that part in a cell, so these are medians over every cell.", "known_error": "These weren't themselves checked against measurements. In 356 oxide cells both constants were a median 2% above those of a method in VASP, whose static constant erred by about 25% against measured oxides. That one was 1.6 to 1.8 times too high for five of nine films with much La or Zr, and only 0.4 to 0.6 of the four highest measured constants, those of Nb₂O₅, SrTa₂O₆, LaLuO₃ and a bismuth borate.", "electronic_dielectric_constant": 2.39, "static_dielectric_constant": 5.44, "mean_born_charges_e": {"B": 2.15, "Mg": 2.04, "O": -1.59, "Si": 3.19}}, "notes_on_the_results": {"caution": ["In these cells, as last relaxed in r²SCAN+rVV10 by our DFT code, boron has only two neighbours within 2 Å at 2 of 144 sites. The learned potential's fast quench often leaves such atoms, which a real glass needn't have. In r²SCAN+rVV10, cells with them typically have a harmonic mode at 1,800 to 2,100 cm⁻¹, which cells without them lack."]}, "run_times": ["r²SCAN+rVV10 relaxation, perturbation theory with a field and Allen–Feldman sums in our DFT code, 6 runs (101 atoms): 353 to 441 s each on 16 vCPUs (AMD EPYC)."]}